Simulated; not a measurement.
{"formula": "CaCoSi2O6", "space_group": "C2/c", "property": "Bader charges", "method": {"name": "r²SCAN+U (U = 2.3 eV on Co), with Bader's analysis of the density", "program": "our DFT code", "known_error": "In our tests on over 100 crystals, our DFT code's and VASP's mean charges of an element differed by 0.01 e in the median, and by about 0.3 e at most, in perchlorates, where our DFT code's match a calculation with all the electrons."}, "notes": ["Sites are numbered by element in the order of the structure's list, and are given only where an element's atoms differ by 0.05 e or more.", "A Bader charge is not an oxidation state: in a salt it's usually smaller, and in an alloy it also counts how the atoms share the space.", "Our own script averages the atoms' charges, and gives any maximum of the density on a bond between two like atoms of a non-metal or metalloid to those atoms.", "The remaining notes are on the crystal's structure and ground state.", "In our tests on oxides, the gap in r²SCAN with a U missed measured ones by 0.5 eV on average, and was about as often too wide as too narrow.", "r²SCAN+U can choose the wrong magnetic order, or give one to a crystal that really has none."], "values": {"mean_charges_e": {"Ca": 1.64, "Co": 1.46, "Si": 3.32, "O": -1.62}, "charges_of_unlike_sites_e": {"O1": -1.57, "O2": -1.59, "O3": -1.7}, "mean_basin_volumes_Å3": {"Ca": 11.7, "Co": 9.0, "Si": 2.8, "O": 14.2}}, "structure": {"cell": {"a": 9.813, "b": 8.95, "c": 5.263, "beta": 105.63}, "sites": [["Ca", "4e", 0, 0.2016, 0.25], ["Co", "4e", 0, 0.5927, 0.25], ["Si", "8f", 0.213, 0.0927, 0.768], ["O", "8f", 0.1173, 0.4107, 0.1469], ["O", "8f", 0.1387, 0.249, 0.6765], ["O", "8f", 0.1497, 0.0186, 0.0041]], "relaxed_in": "r²SCAN+U (U = 2.3 eV on Co)", "starting_structure": "a measured one from the Crystallography Open Database"}, "ground_state": {"method": "r²SCAN+U", "program": "our DFT code", "energy_above_hull_meV_per_atom": 0, "magnetic_order": "antiferromagnetic"}, "run_times": {"this_property": ["Our DFT code, r²SCAN+U single point with Bader charges (40 atoms, 84 k-points, spin-polarised): 79 s on 16 vCPUs (AMD EPYC)."]}}